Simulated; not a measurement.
{"formula": "InAs", "space_group": "F-43m", "property": "an insulator's gap by GW with its levels iterated, and r²SCAN's screening held", "method": {"name": "evGW₀, starting from the crystal as relaxed in r²SCAN+rVV10", "program": "VASP 6.6.1; our DFT code", "as_run": ["evGW₀, by VASP on top of our DFT code's G₀W₀, on the structure that r²SCAN+rVV10 relaxed in our DFT code, without spin–orbit coupling or phonons. The levels in G are iterated, while the orbitals and the screening stay r²SCAN's."], "by_quantity": ["band gap, least direct gap: evGW₀"], "in_general": "The quasiparticle levels are put back into the Green's function until they reproduce themselves, while the orbitals and the screening stay r²SCAN's. That suits s and p semiconductors, and fails where r²SCAN's bands are poor. Spin–orbit coupling and phonons are left out. On nine simple solids it missed measured gaps, with phonons' effect removed, by 0.1 eV on average and 0.4 at worst. Our DFT code calculates the first step and VASP the further cycles. Our own scripts extrapolate the first step in plane waves and k-points, add the cycles' change, and interpolate onto denser bands."}, "notes": ["evGW₀, by VASP on top of our DFT code's G₀W₀, on the structure that r²SCAN+rVV10 relaxed in our DFT code, without spin–orbit coupling or phonons. The levels in G are iterated, while the orbitals and the screening stay r²SCAN's.", "Convergence: the first step is our DFT code's, extrapolated in its k-mesh and basis. What the cycles add to it is VASP's, on 64 k-points with the screening cut off at 100 eV. The numerical error is about ±0.08 eV, its largest part from the first step's extrapolations."], "caution": "Some of these results are doubtful; see the notes after them.", "structure": {"cell": {"a": 6.083}, "sites": [["In", "4a", 0, 0, 0], ["As", "4c", 0.25, 0.25, 0.25]], "relaxed_in": "r²SCAN+rVV10", "starting_structure": "a measured one from the Crystallography Open Database"}, "values": {"band_gap_by_evGW₀_in_eV": 0.38, "least_direct_gap_by_evGW₀_in_eV": 0.38}, "notes_on_the_results": {"notes": ["Band gap by evGW₀: 0.38 eV, direct, at Γ.", "Between the two edge states r²SCAN gives a gap of 0.15 eV, one step of GW from it gives 0.34 and evGW₀ gives 0.38.", "One step keeps only the share Z of the correction, 0.74 at the top and 0.76 at the bottom, and iterating the levels restores part of the rest.", "So narrow a gap in r²SCAN screens too strongly, which these cycles don't mend. Spin–orbit coupling on In can narrow the gap by tenths of an eV or more where its p or d states form a band edge, above all a degenerate one."], "on_the_method": {"caveats": ["So narrow a gap in r²SCAN screens too strongly, which these cycles don't mend.", "The numerical error is about ±0.08 eV, its largest part from the first step's extrapolations."], "uncertainty_of_the_calculation": {"band gap": "0.08 eV"}}}, "run_times": {"this_calculation": ["Our DFT code, G₀W₀@r²SCAN quasiparticle energies with their ground state, 5 runs (2 atoms): from 5 s (2×2×2 k-mesh, 142 bands, 100 eV screening cutoff) to 4.6 min (4×4×4 k-mesh, 554 bands, 260 eV screening cutoff) on 4 vCPUs (Intel Xeon), summing to 8.6 min.", "Our DFT code, G₀W₀@r²SCAN quasiparticle energies with their ground state (2 atoms, 4×4×4 k-mesh, 1,040 bands, 400 eV screening cutoff): 17 min on 16 vCPUs (Intel Xeon).", "Our DFT code, G₀W₀@r²SCAN quasiparticle energies with their ground state (2 atoms, 4×4×4 k-mesh, 1,896 bands, 600 eV screening cutoff): 31 min on 60 vCPUs (Intel Xeon).", "Our DFT code, r²SCAN+rVV10 single point with band energies (2 atoms, 7×7×7 k-mesh, bands at 22 k-points): 3 s on 4 vCPUs (AMD EPYC)."]}}